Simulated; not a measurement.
{"formula": "ScCrPoO6", "space_group": "P-31c", "property": "relaxed structure and formation energy", "method": {"name": "r²SCAN", "program": "our DFT code", "known_error": "On oxides and halides in our tests, it missed measured formation enthalpies by 0.07 eV per atom and volumes by 1% on average."}, "notes": ["DFT took every step of the relaxation. No distortion of lower symmetry was looked for, except any that an order of spins or orbitals brings, so the crystal may be unstable against one.", "The values with spin–orbit coupling rest on a further run, with no atom moved and the spins started along c. All the others leave it out. In our tests on six compounds, our DFT code and VASP differed by 0.01 eV per atom on average in the coupling's effect on the formation energy.", "The hull is built from a list of measured and predicted phases of these elements, in the same method. Most of those were relaxed by a learned potential and then loosely by DFT, which in a few left the potential's cell as it was.", "In our tests the cohesive energies of 22 transition metals missed by 0.4 eV per atom on average, and a compound carries its elements' errors in proportion.", "Without spin–orbit coupling, which lowers free atoms of Tl, Pb, Bi and Po, the cohesive energy is too high.", "The density takes Po's mass number as 209.", "Our list of phases has no other structure of this formula, so none was compared.", "Nearly all the compounds of Po from which the hull is built are copies of like elements' compounds, so a missing competing phase is likelier than usual.", "Polonium has no stable isotope, so this crystal is radioactive.", "Its gap is called direct or indirect in the zone of the magnetic cell, which is twice as large as the crystal's primitive cell and folds its bands.", "Without spin–orbit coupling, the gap in r²SCAN of a compound of Pb, Bi or Po can be far wider than the real one, as it is in PbTe and Bi₂Te₃.", "r²SCAN can choose the wrong magnetic order, or give one to a crystal that really has none."], "caution": "Some of these results are doubtful; see the notes after them.", "structure": {"cell": {"a": 5.203, "c": 9.029}, "sites": [["Sc", "2b", 0, 0, 0], ["Cr", "2c", "1/3", "2/3", 0.25], ["Po", "2d", "2/3", "1/3", 0.25], ["O", "12i", -0.0236, 0.3319, 0.6313]], "relaxed_in": "r²SCAN", "before_relaxation": {"source": "a guess, made by putting other elements into another crystal's structure, with its cell estimated from like compounds, by learned potentials and a fit to DFT's volumes", "space_group": "P-31c", "cell": {"a": 5.248, "c": 8.843}, "sites": [["Sc", "2b", 0, 0, 0], ["Cr", "2c", "1/3", "2/3", 0.25], ["Po", "2d", "2/3", "1/3", 0.25], ["O", "12i", 0.0089, 0.3542, 0.6343]]}}, "values": {"formation_energy_eV_per_atom": -2.043, "energy_above_hull_meV_per_atom": 150, "cohesive_energy_eV_per_atom": 5.01, "band_gap_eV": 0.52, "gap_is_direct": true, "least_direct_gap_eV": 0.52, "density_g_per_cm3": 6.31, "volume_Å3_per_atom": 11.76, "magnetic_order": "antiferromagnetic", "kind_of_order_is_decided_in_this_method": true, "net_moment_μB_per_formula_unit": 0.0, "formation_energy_with_spin_orbit_eV_per_atom": -1.962, "band_gap_with_spin_orbit_eV": 0.54, "dimensions_of_bonding": 3, "is_polar": false, "nearest_neighbours_Å": {"Cr–O": 1.94, "Po–O": 2.1, "Sc–O": 2.15}, "neighbours": {"Sc": "6 O at 2.15 Å [ScO₆ octahedron]", "Cr": "6 O at 1.94 Å [CrO₆ octahedron]", "Po": "6 O at 2.10 Å [PoO₆ octahedron, angles 80 to 96°]", "O": "1 Cr at 1.94 Å, 1 Po at 2.10 Å and 1 Sc at 2.15 Å"}, "shortest_distances_of_other_pairs_Å": {"Cr–Po": 3.0, "Sc–Cr": 3.76, "Sc–Po": 3.76}, "lowest_mixture_of_other_formulas": [{"formula": "PoO2", "space_group": "Pbca", "share_of_atoms": 0.333, "formation_energy_eV_per_atom": -1.09, "structure_is_by_analogy": true}, {"formula": "Sc2Cr3O12", "space_group": "R32", "share_of_atoms": 0.315, "formation_energy_eV_per_atom": -2.385, "structure_is_from": "our own calculations"}, {"formula": "Sc2O3", "space_group": "Ia-3", "share_of_atoms": 0.185, "formation_energy_eV_per_atom": -3.857, "structure_is_from": "the Materials Project"}, {"formula": "CrO2", "space_group": "P4_2/mnm", "share_of_atoms": 0.167, "formation_energy_eV_per_atom": -2.185, "structure_is_from": "the Materials Project"}], "energy_above_that_mixture_meV_per_atom": 150}, "notes_on_the_results": {"notes": ["Through its 6 O, Sc shares corners with 6 Cr and 6 Po. Through its 6 O, Cr shares edges with 3 Po, and corners with 6 Sc. Through its 6 O, Po shares edges with 3 Cr, and corners with 6 Sc.", "The formation energy is relative to hcp Sc (ferromagnetic in r²SCAN, unlike the real metal; the moments lower that metal by about 40 meV per Sc atom), antiferromagnetic bcc Cr, simple cubic Po and O₂ molecules.", "The PoO₂ in the mixture lies 73 meV per atom below a measured form, which is in space group Fm-3m (COD 1534201).", "The relaxed crystal is itself among the listed phases, one built by analogy with a form of ScCrTeO₆.", "A non-collinear magnetic order, of which none was calculated, is likely to be lower.", "In its magnetic order, a distortion shifts atoms by up to 0.01 Å, which is averaged out in the structure that is given. Before that averaging, Cr has 6 O (2 at 1.92, 2 at 1.94 and 2 at 1.95 Å).", "Spin–orbit coupling changes the gap by at most a third, and on average narrows the direct gaps by under a third of the least one, so the bands are taken not to be inverted by it. Its band edges weren't searched for again with spin–orbit coupling, so its gap with that may be too wide."]}, "run_times": {"relaxation_and_ground_state": ["Our DFT code, r²SCAN single point, 7 runs (18 atoms): from 10 s (75 k-points, light settings) to 38 s (96 k-points, spin-polarised, light settings) on 4 vCPUs (Intel Xeon), summing to 3.4 min.", "Our DFT code, r²SCAN single point, 8 runs (spin-polarised): from 16 s (36 atoms, 54 k-points, light settings) to 47 s (36 atoms, 90 k-points) on 16 vCPUs, summing to 3.5 min.", "Our DFT code, r²SCAN relaxation, 5 runs: from 17 s (18 atoms, 245 k-points, 2 steps) to 2.5 min (36 atoms, 54 k-points, spin-polarised, 9 steps) on 16 vCPUs (Intel Xeon), summing to 5.0 min.", "Our DFT code, r²SCAN single point with band energies, 3 runs (36 atoms, spin-polarised): from 44 s (45 k-points, bands at 14 k-points) to 2.1 min (90 k-points, bands at 115 k-points) on 16 vCPUs (Intel Xeon), summing to 3.8 min.", "Our DFT code, r²SCAN+SOC single point with band energies (36 atoms, 45 k-points, bands at 14 k-points): 7.0 min on 16 vCPUs (Intel Xeon).", "Together these used 5.4 vCPU-hours."]}}